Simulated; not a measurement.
{"formula": "Ba4SrCa8", "space_group": "R-3m", "property": "surface energy and work function", "of": {"face": "(0 0 0 1)", "termination": "Ba, with Ca at 1.34 Å and Ca at 2.74 Å beneath it as cut"}, "method": {"name": "r²SCAN on a slab", "program": "dft", "known_error": "In our r²SCAN tests, work functions were 0.2 eV too low on average and up to 0.7 (37 faces of 16 crystals), and five elements' mean surface energies within 21% of measurement; compounds' are untested."}, "notes": ["The surface stress is rough: in our test on one face of a metal, it went from 0.8 to 1.9 N/m with the mesh and the thickness.", "The cut breaks 21.6 Ba–Ca (4.13 to 4.66 Å), 8.1 Ba–Ba (4.02 Å) and 2.7 Ca–Ca (4.07 Å) bonds per nm², for the two new faces together.", "The slab is bare and stoichiometric. A learned potential (PET-OMat) chose its cut and starting positions, from which r²SCAN relaxed it. A reconstruction may have been missed, and no other thickness was tried."], "structure": {"cell": {"a": 6.541, "c": 52.419}, "sites": [["Ba", "6c", 0, 0, 0.1534], ["Ba", "6c", 0, 0, 0.3849], ["Sr", "3a", 0, 0, 0], ["Ca", "6c", 0, 0, 0.0781], ["Ca", "6c", 0, 0, 0.2322], ["Ca", "6c", 0, 0, 0.3068], ["Ca", "6c", 0, 0, 0.4611]], "relaxed_in": "r²SCAN", "starting_structure": "a calculated one from the Alexandria database", "slab": {"atoms": 13, "thickness_A": 17.5, "surface_cell": {"a": 6.54, "b": 6.54, "gamma": 120.0}}}, "values": {"surface_energy_J_per_m2": 0.44, "work_function_eV": 2.21, "tensile_surface_stress_averaged_over_directions_N_per_m": 0.5, "outer_atoms_move_out_from_slab_middle_A": {"Ba": 0.13}}, "ground_state": {"method": "r²SCAN", "program": "dft", "energy_above_hull_meV_per_atom": 36, "magnetic_order": "none"}, "run_times": {"this_property": ["The learned potential PET-OMat, first guess at the structure, which DFT may not use (13 atoms): 9 s on 4 vCPUs (Intel Xeon).", "The learned potential PET-OMat, screening and relaxations of candidate slabs, 3 runs (at most 112 atoms): from 33 s (1 face) to 4.0 min (17 faces) on 16 vCPUs, summing to 5.3 min.", "r²SCAN relaxation in a fixed cell, 5 runs (cell with vacuum): from 13 s (13 atoms, 36 k-points, 4 steps) to 6.5 min (52 atoms, 9 k-points, 8 steps) on 16 vCPUs (Intel Xeon), summing to 17 min.", "r²SCAN single point, 9 runs: from 11 s (13 atoms, 81 k-points, cell with vacuum) to 7.1 min (52 atoms, 20 k-points, cell with vacuum) on 16 vCPUs (Intel Xeon), summing to 21 min.", "Together these used 11 vCPU-hours.", "These runs were for 5 cuts of its faces together."]}}